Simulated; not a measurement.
{"formula": "Ba3CaLa2Te6", "space_group": "C2/m", "property": "plasma frequency and Fermi velocity", "method": {"name": "r²SCAN+rVV10", "program": "The DFT code and BoltzTraP2 26.3.1", "known_error": "In our tests on 28 metals, its plasma frequencies missed the measured ones by 13% in the median and were mostly too high, most of all in the magnets Fe and FeSn, at 1.7 and 2.6 times the measured."}, "notes": ["BoltzTraP2 interpolated the bands from 433 irreducible k-points. The sums over the Fermi surface are at 300 K, without spin–orbit coupling. The plasma frequency is Drude's, unscreened. All electrons are taken to have one mean free path λ, which isn't calculated. Correlations that make electrons heavier are left out."], "structure": {"cell": {"a": 8.144, "b": 14.101, "c": 8.289, "beta": 109.11}, "sites": [["Ba", "2a", 0, 0, 0], ["Ba", "4g", 0, 0.3321, 0], ["Ca", "2d", 0, 0.5, 0.5], ["La", "4h", 0, 0.1663, 0.5], ["Te", "4i", 0.2469, 0, 0.7278], ["Te", "8j", 0.2401, 0.3354, 0.7269]], "relaxed_in": "r²SCAN+rVV10", "starting_structure": "a calculated one from the Alexandria database"}, "values": {"plasma_frequency_eV": 2.99, "rms_fermi_velocity_1e5_m_per_s": 5.78, "resistivity_times_mean_free_path_1e-16_ohm_m2": 32.5, "lowest_plasma_frequency_eV": 2.84, "highest_plasma_frequency_eV": 3.06, "resistivity_times_mean_free_path_along_best_axis_1e-16_ohm_m2": 30.9, "resistivity_times_mean_free_path_along_worst_axis_1e-16_ohm_m2": 35.2}, "ground_state": {"method": "r²SCAN+rVV10", "program": "dft", "energy_above_hull_meV_per_atom": 33, "magnetic_order": "none"}, "notes_on_the_results": {"notes": ["The plasma frequency is 2.84 eV at 5° from [101] and 3.06 across that direction, with a root mean square of 2.99. On their own k-mesh, these sums have 0.38 states per eV and atom at the Fermi level.", "The resistivity times λ is 30.9 × 10⁻¹⁶ Ω m² along b, 31.7 at 5° from [10−1] and 35.2 at 4° from [101], with a harmonic mean of 32.5."]}, "run_times": {"this_property": ["r²SCAN+rVV10 single point with band energies, 5 runs (12 atoms, 96 k-points): from 19 s (bands at 60 k-points) to 46 s (bands at 433 k-points) on 16 vCPUs (AMD EPYC), summing to 3.0 min.", "BoltzTraP2, band interpolation and Boltzmann transport, 3 runs (12 atoms, 6 bands): from 2 s (150 irreducible k-points) to 3 s (433 irreducible k-points) on 4 vCPUs (AMD EPYC), summing to 8 s.", "Together these used 49 vCPU-minutes."]}}